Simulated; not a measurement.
{"formula": "RaPb3F8", "space_group": "I4/mmm", "property": "spin–orbit splittings at the band edges", "method": {"name": "r²SCAN with spin–orbit coupling", "program": "dft", "known_error": "In our tests on 11 semiconductors with no atom heavier than tellurium, r²SCAN's split-off energies were typically 5% under the measured ones (in Carrier and Wei, arXiv:cond-mat/0403409), while its gaps are usually too narrow, and its spin splittings have had only one test against measurement (Sakano et al., arXiv:1205.3005)."}, "notes": ["The bands, and so the gap, were made self-consistent with spin–orbit coupling, with no atom moved.", "The crystal has an inversion, which with time reversal keeps every level twofold, so no band's spins are split.", "Coordinates of k are in the reciprocal axes of the conventional cell.", "The remaining notes are on the crystal's structure and ground state.", "Nearly all the compounds of Ra from which the hull is built are copies of like elements' compounds, so a missing competing phase is likelier than usual.", "Without spin–orbit coupling, the gap in r²SCAN of a halide of Tl or Pb is typically about 10% too narrow.", "With spin–orbit coupling a gap in r²SCAN is usually too narrow, so it needn't be nearer the real one than the gap without."], "structure": {"cell": {"a": 6.042, "c": 12.045}, "sites": [["Ra", "2a", 0, 0, 0], ["Pb", "2b", 0, 0, 0.5], ["Pb", "4d", 0, 0.5, 0.25], ["F", "16m", 0.2398, 0.2398, 0.3704]], "relaxed_in": "r²SCAN", "starting_structure": "a guess, made by putting other elements into another crystal's structure, with its cell estimated from like compounds, by learned potentials and a fit to DFT's volumes"}, "values": {"r²SCAN_gap_without_the_coupling_eV": 4.83, "r²SCAN_gap_with_the_coupling_eV": 4.45, "valence_top_at": "Γ", "conduction_bottom_at": "zone-boundary point k = (0, 0, 1)", "valence_spin_splitting_meV": 0, "valence_spin_splitting_coefficient_α_eV_Å": 0, "conduction_spin_splitting_meV": 0, "conduction_spin_splitting_coefficient_α_eV_Å": 0}, "ground_state": {"method": "r²SCAN", "program": "dft", "energy_above_hull_meV_per_atom": 12, "magnetic_order": "none"}, "notes_on_the_results": {"notes": ["Without the coupling, neither edge is a threefold level that lies clear of the other bands, so no split-off energy is given."]}, "run_times": {"this_property": ["r²SCAN+SOC single point with band energies (12 atoms, 75 k-points, with a search for the band edges over many further k-points): 78 s on 16 vCPUs (AMD EPYC)."]}}